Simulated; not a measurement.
{"formula": "HfZrTiPd4As4", "space_group": "Pm", "property": "orbital make-up of the electronic states", "method": {"name": "r²SCAN, with Löwdin's projections of the states", "program": "our DFT code", "known_error": "In our tests on 61 crystals, our DFT code and VASP agreed within 0.05 eV on a centre and 1 point on a share nine times in ten, but another choice of orbitals often changes a share by 10 to 60% of itself, and typically moves a centre by 0.1 eV, or by 0.3 for an early metal's d and 0.7 for a metal's p."}, "notes": ["Our DFT code projects the states on free atoms' orbitals, made orthogonal by Löwdin's method, and our own script averages over energy, so counts and shares are approximate.", "A shell's centre is the mean energy of the middle 80% of its filled states, over all its element's atoms, and its marks are the means around their 10% and 90% points. Its count includes its share of the bonds, so a formally empty shell has one too.", "Energies are from the Fermi level, and states are counted down to −12 eV, or −17 for Hf 5d, Zr 4d, Ti 3d, As 4s and As 4p. A shell may have gaps between its marks, so its centre is a mean and needn't be a level. Weight in a distant band can pull a mark far out, and the centre too.", "Densities of states are of both spins, and are converged to about 5%, except beside narrow peaks and in dips. Those at the Fermi level are averaged over about 0.1 eV, so beside a steep edge they take in its tail.", "The rest of the states lies in shells that aren't named, such as most elements' outer s, or in no orbital, as between the atoms. Most metals' empty p shells aren't projected on, so their neighbours' counts and shares take in part of that weight.", "These states are calculated without spin–orbit coupling, which would split Hf 5d."], "caution": "The crystal's structure or ground state is in some doubt; see the notes after the results.", "structure": {"cell": {"a": 6.499, "b": 3.876, "c": 7.664, "beta": 90.69}, "sites": [["Hf", "1a", 0, 0, 0], ["Zr", "1b", 0.0857, 0.5, 0.3809], ["Ti", "1a", 0.5048, 0, 0.8724], ["Pd", "1a", 0.4016, 0, 0.2582], ["Pd", "1a", 0.9081, 0, 0.6312], ["Pd", "1b", 0.1798, 0.5, 0.7526], ["Pd", "1b", 0.6935, 0.5, 0.1263], ["As", "1a", 0.328, 0, 0.576], ["As", "1a", 0.797, 0, 0.3168], ["As", "1b", 0.2947, 0.5, 0.062], ["As", "1b", 0.7613, 0.5, 0.8041]], "relaxed_in": "r²SCAN", "starting_structure": "a calculated one from the Open Quantum Materials Database"}, "values": {"filled_shells": {"Hf 5d": {"electrons_per_atom": 3.0, "centre_eV": -3.2, "lower_mark_eV": null, "upper_mark_eV": -0.7}, "Zr 4d": {"electrons_per_atom": 3.0, "centre_eV": -2.97, "lower_mark_eV": -7.5, "upper_mark_eV": -0.8}, "Ti 3d": {"electrons_per_atom": 2.9, "centre_eV": -2.22, "lower_mark_eV": -6.0, "upper_mark_eV": -0.6}, "Pd 4d": {"electrons_per_atom": 9.2, "centre_eV": -3.76, "lower_mark_eV": -5.6, "upper_mark_eV": -1.7}, "As 4s": {"electrons_per_atom": 1.6, "centre_eV": -12.0, "lower_mark_eV": -12.9, "upper_mark_eV": -7.0}, "As 4p": {"electrons_per_atom": 3.7, "centre_eV": -4.11, "lower_mark_eV": -6.4, "upper_mark_eV": -1.1}}, "states_at_the_fermi_level_per_eV_per_atom": 0.1, "mean_states_per_eV_per_atom_in_ranges_from_the_fermi_level": {"−1.5 to 0 eV": 0.5, "−0.3 to 0 eV": 0.13, "0 to 0.3 eV": 0.25, "0 to 1.5 eV": 0.6}, "shares_at_the_fermi_level_percent": {"Ti 3d": 31, "As 4p": 21, "Pd 4d": 20, "Hf 5d": 14, "Zr 4d": 10, "As 4s": 1, "the rest": 4}, "states_at_the_fermi_level_per_eV_per_atom_of_its_element": {"Hf 5d": 0.15, "Zr 4d": 0.12, "Ti 3d": 0.35, "Pd 4d": 0.056, "As 4s": 0.003, "As 4p": 0.059}}, "ground_state": {"method": "r²SCAN", "program": "our DFT code", "energy_above_hull_meV_per_atom": 7, "magnetic_order": "none"}, "notes_on_the_results": {"notes": ["Part of Hf 5d lies far down, among the s bands, which pull its lower mark down to −8.3 eV, so that isn't given as a value.", "Within 1.5 eV of the Fermi level the density of states, per eV and atom and averaged over about 0.1 eV, is highest (0.96) at +1.20 eV. Within 1.5 eV of the Fermi level it is lowest (0.093) at −0.05 eV.", "The remaining notes are on the crystal's structure and ground state.", "The ground state's bands, in r²SCAN, touch or overlap only slightly, and that functional can close a real gap."]}, "run_times": {"this_property": ["Our DFT code, r²SCAN single point with density of states (11 atoms, 270 k-points, 1,530-point k-mesh for the density of states): 1.9 min on 16 vCPUs (AMD EPYC)."]}}